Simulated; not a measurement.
{"fragment": "Al(C2H5)3", "formula": "AlC6H15", "covered_by": "F*, 10 in the cell, or 9.9 a nm²", "face": "RhAl(110)", "about": "Part of a network of reactions for the thermal atomic layer deposition of RhAl on itself. The slab was cut from the crystal at rev-vdW-DF2's lattice (a = 2.990 Å), and is 6.4 Å thick, with its lowest 50% of atoms held and Al and Rh outermost. In rev-vdW-DF2 it had the lowest surface energy of 8 endings of 5 low-index faces that aren't polar, each in its smallest cell, at chemical potentials midway between those of the film's equilibria with its two neighbouring solids. In rev-vdW-DF2's tests of this slab with Cl, CO and an adatom, a finer k-mesh than the energies' moved an energy of adsorption by up to 0.04 eV (2.3%), a wider cell (where the site was the same) by 0.009 eV (0.5%), and more held layers by 0.06 eV (3.7%), where the percentages are of those energies' mean size.", "method": "Plane-wave PAW DFT in our DFT code. rev-vdW-DF2 made the structures and vibrations, from starts that learned potentials proposed, and r²SCAN+rVV10, optB88-vdW and RPBE are single points on those structures. optB88-vdW is close kin to rev-vdW-DF2, so their agreement shows little. RPBE has no dispersion, so it binds large fragments too weakly, to the slab and to each other. A star marks what is adsorbed. Energies are electronic, with no zero-point energy unless they say so. PET-MAD ran with D3 dispersion. The slab is Al32Rh32, with its lowest 32 atoms held, in a cell of 1.01 nm² by 30 Å, with a dipole correction. Its k-mesh is 2×2 shifted for structures and 3×3 for energies, which are extrapolated from a Gaussian smearing of 0.2 eV. Each energy had a search for lower electronic states. rev-vdW-DF2's also tested for a magnet, and the other methods have spin only where it found one. In a bond or a structure the slab's atoms are marked (s) and the layer's (l), and z is from the slab's highest atom under the layer alone. Atoms count as bonded within 1.22 times the sum of their covalent radii plus 0.1 Å, and hollows of different stacking aren't told apart. Wavenumbers are with the slab held still, so by the reduced mass the stretch of a bond to one of its atoms is too low, by up to about half where that atom is much the lighter. The layer is held still too, so the stretch of a heavy atom's bond to one of its light atoms can be several times too low. The layer's copies are spectators, and whatever the equation names is added to them. Every structure has that same count, which stay whole on the slab but are arranged anew, and its energy is taken against the layer alone, as its own search arranged it, which needn't be the lowest way. What is added can squeeze the spectators into the rest of a small cell, which can cost more than on a wide face at this coverage. Only a metal atom that is added, bare or in a complex, may bond to spectators, and not if one of its ligands is their like. Any other bond to one counts as another species, and so as another step. Whether such a layer would form, or last at a process's temperature, isn't tested here.", "the_layer_alone_in_rev-vdW-DF2": {"copies_by_their_bonds": {"F to 2 Al": 6, "F to 1 Al": 3, "F to 1 Al and 1 Rh": 1}, "it_rebuilds_the_face": "It moves atoms of the slab by up to about 1.8 Å."}, "known_errors": ["Against 9 binding energies of H, O and small molecules on Ru, Rh and Ir, derived from measurements, the mean absolute error was 0.33 eV (29% of the mean size) in rev-vdW-DF2, 0.49 (43%) in r²SCAN+rVV10, 0.33 (29%) in optB88-vdW and 0.29 (25%) in RPBE. In rev-vdW-DF2, all of them were too strong. RPBE's error is mostly that of NH₃ and two alkanes, which it binds too weakly or not at all. In rev-vdW-DF2, 7 differences between them of over 0.2 eV (0.61 on average) were 25% off, and 100% had the right sign. So rev-vdW-DF2 missed our pass mark (0.2 eV and 25%, with differences under 50% off and 85% right in sign). Trends between faces are barely tested. No measured case had a halogen, a precursor or a large ligand, or was on Mo or a compound.", "In all 26 whole reactions that were checked against tabulated enthalpies (of metal halides, carbonyls and RuO₄), all four methods put the way from the gaseous precursor to the film too far uphill, by a mean 1.6 to 1.9 eV a molecule (47% to 57% of the mean size). Their spread doesn't show this error, and how it's shared among the steps is unknown.", "That check is of clean faces. Among spectators only two values were checked, water's binding among O on Ru and CO's barrier to burning among O on Rh (with 0.44 of a layer, against the measured 0.5), and the mean absolute error was 0.18 eV (20% of the mean size) in rev-vdW-DF2, 0.33 (37%) in r²SCAN+rVV10, 0.18 (21%) in optB88-vdW and 0.27 (30%) in RPBE. These are too few for a pass.", "A lower arrangement may exist. A fragment that is no step's reactant has seldom had such a start.", "Of 161 random states and tops on covered faces, a search twice as long from another seed found one lower by over 0.1 eV for 29 (18%), by 1.12 eV at most, and only a higher one for 25. It found one for 1 of the 2 that had none.", "In 14 random cases with no spin in the narrower cells, VASP's r²SCAN+rVV10 gave the saddles' heights over their two ends within 0.008 eV of this program's on average (1.0% of their mean size), and 0.04 eV at worst."], "search": "The learned potential PET-MAD relaxed 112 starts, and then 144 changes to the lowest. The starts brought the free molecule down onto the layer or into a hole in it, or took its poses from the clean face, so a lower form may lie behind a barrier. Some were set aside, as it broke up (32 starts); one of the slab's atoms left its site (2 starts). Another learned potential relaxed the lowest again. DFT relaxed 8 of the proposed structures. The given state is from one that was taken from the path of a step.", "reaction": "Al(C2H5)3(g) → Al(C2H5)3*", "its_energy_eV": {"covered": {"rev-vdW-DF2": -2.24, "r²SCAN+rVV10": -2.61, "optB88-vdW": -2.42, "RPBE": -0.39, "range": "2.22 eV, 116% of their mean size (0.37 eV without RPBE)", "signs": "agree"}, "clean": {"rev-vdW-DF2": -1.74, "r²SCAN+rVV10": -1.99, "optB88-vdW": -1.72, "RPBE": -0.16}}, "rise_from_the_clean_face_eV": {"rev-vdW-DF2": -0.51, "r²SCAN+rVV10": -0.62, "optB88-vdW": -0.7, "RPBE": -0.23, "range": "0.47 eV, 91% of their mean size (0.19 eV without RPBE)", "signs": "agree"}, "in_rev-vdW-DF2": {"bonded": "C to 1 Rh; Al to a spectator's F", "bonded_on_the_clean_face": "Al to 1 Al and 2 Rh; C to 1 Rh", "bonds_to_the_slab_Å": {"C9–Rh(s)": [2.25]}, "own_bonds_Å": {"Al1–C2": 1.96, "C2–C5": 1.52, "C5–H7": 1.16, "Al1–C9": 2.48, "C9–C12": 1.52, "Al1–C16": 1.95, "C16–C19": 1.53}, "bader_charge_e": 0.8, "bader_charges_e": {"Al1": 2.29, "C2": -0.65, "C5": 0.02, "C9": -0.27, "C12": 0.03, "C16": -0.7, "C19": 0.05}, "work_function_eV": {"the_layer_alone": 6.7, "with_it": 5.69}, "wavenumbers_cm-1": "46 72 77 94 121 127 134 149 167 190 214 245 261 269 291 294 316 328 409 551 563 622 631 800 869 906 922 929 938 956 990 1008 1021 1053 1120 1193 1203 1216 1221 1290 1348 1360 1373 1376 1388 1412 1428 1434 1444 1449 1453 2363 2867 2877 2889 2920 2926 2941 2964 2991 2997 3005 3012 3029 3046 3071", "to_the_nearest_spectators_Å": ["Al1–F(l) 1.79", "H10–F(l) 2.02", "H13–F(l) 2.30"], "structure_Å": "Al1 0.00 0.00 2.00; C2 -1.79 -0.67 2.45; H3 -1.62 -1.75 2.65; H4 -2.11 -0.22 3.40; C5 -2.89 -0.50 1.42; H6 -3.70 -1.23 1.52; H7 -2.50 -0.67 0.35; H8 -3.33 0.51 1.43; C9 -0.56 1.97 0.61; H10 0.49 1.65 0.80; H11 -1.32 1.19 0.71; C12 -0.87 3.13 1.55; H13 -0.06 3.88 1.55; H14 -0.95 2.77 2.59; H15 -1.83 3.62 1.32; C16 1.47 0.08 3.28; H17 1.06 0.59 4.17; H18 1.55 -0.99 3.58; C19 2.87 0.62 2.95; H20 3.56 0.44 3.79; H21 2.85 1.70 2.74; H22 3.29 0.13 2.06; Rh(s) -0.58 2.05 -1.63; F(l) 0.36 -0.69 0.39; F(l) 2.42 1.90 0.27; F(l) 1.24 5.27 0.26"}, "notes": ["Al(C2H5)3* is bound differently on the clean face (Al to 1 Al and 2 Rh; C to 1 Rh), so the two faces' values are of unlike states."], "doubts": ["Some of these results are doubtful; see the notes after them."], "notes_on_the_results": {"doubts": ["Al(C2H5)3*, with the layer, moves an atom of the slab by about 2.24 Å, so it doesn't simply lie on the face as that was cut.", "On PET-MAD 34 of 112 starts of Al(C2H5)3* broke up, so it may split where it reaches the slab, as most of those starts put it in a ready hole in the layer. Its state is only the lowest that stayed whole."]}, "run_times": ["a search for a fragment's layers with the learned potential PET-MAD (84 atoms): 1,673 s on 16 vCPUs (AMD EPYC).", "anneals by molecular dynamics, and relaxations with a learned potential, and not DFT (74 atoms): 95 s on one shared H100.", "relaxations with a learned potential, and not DFT, 2 runs (74 to 96 atoms): 2 to 3 s each on one shared H100.", "rev-vdW-DF2 relaxation of a slab in our DFT code, 13 runs (74 to 96 atoms): 67 to 709 s each on 16 vCPUs (AMD EPYC, Intel Xeon).", "rev-vdW-DF2 single point on a slab in our DFT code, with a search for lower electronic states, 9 runs (74 to 96 atoms): 17 to 812 s each on 16 vCPUs (AMD EPYC, Intel Xeon).", "a search for a fragment's poses with the learned potential PET-MAD (86 atoms): 1,067 s on 16 vCPUs (AMD EPYC).", "a search for a fragment's poses among spectators with the learned potential PET-MAD (96 atoms): 1,861 s on 16 vCPUs (AMD EPYC).", "r²SCAN+rVV10 single point on a slab in our DFT code, with a search for lower electronic states, 5 runs (74 to 96 atoms): 139 to 329 s each on 16 vCPUs (AMD EPYC, Intel Xeon).", "optB88-vdW single point on a slab in our DFT code, with a search for lower electronic states, 5 runs (74 to 96 atoms): 46 to 123 s each on 16 vCPUs (AMD EPYC, Intel Xeon).", "RPBE single point on a slab in our DFT code, with a search for lower electronic states, 5 runs (74 to 96 atoms): 32 to 135 s each on 16 vCPUs (AMD EPYC, Intel Xeon).", "rev-vdW-DF2 force constants of an adsorbate by finite differences in our DFT code, 4 runs (96 atoms): 550 to 1,324 s each on 16 vCPUs (AMD EPYC, Intel Xeon).", "rev-vdW-DF2 relaxation with a molecule's height held in our DFT code, with the learned potential PET-MAD choosing the steps, 2 runs (96 atoms): 332 to 539 s each on 16 vCPUs (AMD EPYC, Intel Xeon)."]}